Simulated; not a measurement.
{"formula": "CuNiFe4O8", "space_group": "C2/m", "property": "phonon spectrum", "method": {"name": "harmonic phonons by finite displacements in r²SCAN+U", "program": "The DFT code for the forces and phonopy 4.13 for the interpolation, with our own scripts for the force constants and sums", "known_error": "In our tests of r²SCAN on magnetic insulators, mostly with a U, the highest optical frequency at Γ, without any longitudinal shift, was typically 1% from the measured one and at worst 35% (17 crystals), and the entropy, which lacks the spins' part, up to 22% too low (4)."}, "notes": ["The force constants are from frozen waves at 6 distinct wavevectors, on a superlattice that is at least 11 Å across.", "The LO–TO splitting is from Born charges and ε∞ found by perturbation theory with PBEsol+U, on the crystal as relaxed in PBEsol+U, with a U of 7 eV on Cu, 3.5 eV on Fe and 6.2 eV on Ni, so the longitudinal modes and the highest frequency are less sure than the rest.", "The sums over the modes are given whether or not the crystal survives to each temperature, and leave out anharmonicity, thermal expansion and the spins' part.", "The forces are those of its calculated ferrimagnetic order at 0 K.", "An instability between the calculated wavevectors could be missed, as could a weak one to a uniform strain.", "The Debye temperature is that of a Debye spectrum with the same mean frequency, and can lie far from the usual one, which rests on the sound waves.", "The dispersion's lines are in the reciprocal axes of the conventional cell, and run from Γ up to the wave that doubles the primitive cell. A point with * is interpolated, which is least sure for the lowest branches, and can make a real mode imaginary. At ζ = 0 the longitudinal modes have their shift for that direction.", "Wavevectors q are in the reciprocal axes of the conventional cell.", "The remaining notes are on the crystal's structure and ground state.", "r²SCAN binds monovalent Cu in oxides too weakly against divalent Cu and the metal, by about 0.1 eV for each Cu atom in our test against measurement. So it makes Cu₂O unstable against CuO and Cu, though the real one is stable.", "r²SCAN+U can choose the wrong magnetic order, or give one to a crystal that really has none."], "caution": "The crystal's structure or ground state is in some doubt; see the notes after the results.", "values": {"has_imaginary_modes": false, "highest_frequency_cm-1": 700, "optical_frequencies_at_gamma_cm-1": [131, 144, 154, 164, 168, 195, 200, 203, 208, 216, 221, 274, 278, 313, 320, 324, 330, 331, 333, 344, 349, 373, 385, 386, 407, 417, 456, 470, 480, 481, 488, 538, 553, 556, 560, 570, 596, 676, 694], "frequencies_at_zone_boundary_cm-1": {"q = (1, 0, 1/2)": [90, 97, 123, 128, 138, 162, 181, 184, 185, 196, 212, 229, 233, 250, 272, 292, 313, 316, 333, 333, 335, 339, 350, 354, 366, 379, 380, 430, 458, 459, 466, 469, 480, 494, 523, 565, 574, 584, 598, 619, 683, 696], "q = (0, 0, 1/2)": [96, 102, 127, 136, 146, 148, 152, 175, 186, 200, 236, 241, 246, 255, 261, 276, 287, 302, 319, 327, 338, 357, 371, 372, 375, 377, 398, 400, 444, 458, 472, 477, 487, 489, 537, 543, 562, 565, 627, 642, 674, 700], "q = (1/2, 1/2, 0)": [103, 104, 115, 120, 131, 169, 174, 179, 198, 213, 231, 245, 252, 260, 267, 283, 297, 298, 320, 320, 330, 346, 360, 380, 381, 388, 397, 417, 431, 453, 456, 475, 478, 512, 538, 546, 565, 572, 617, 636, 682, 683], "q = (1, 0, 0)": [119, 120, 120, 127, 160, 162, 173, 186, 192, 208, 217, 224, 234, 235, 289, 298, 299, 305, 311, 337, 337, 340, 363, 371, 382, 392, 419, 421, 439, 447, 455, 478, 485, 513, 515, 541, 544, 572, 640, 647, 666, 684], "q = (1/2, 1/2, 1/2)": [122, 124, 136, 136, 166, 179, 181, 190, 196, 200, 226, 230, 242, 246, 270, 284, 285, 298, 309, 324, 334, 352, 380, 383, 390, 401, 405, 418, 428, 451, 470, 475, 479, 487, 538, 539, 570, 571, 636, 640, 668, 675]}, "dispersion_cm-1": {"(ζ, 0, 0)": {"ζ = 0": [0, 0, 0, 131, 144, 154, 164, 168, 195, 200, 203, 209, 216, 221, 278, 295, 313, 320, 324, 331, 333, 337, 349, 360, 380, 385, 406, 407, 428, 456, 480, 481, 481, 488, 541, 553, 556, 570, 596, 656, 677, 694], "ζ = 1/2*": [69, 73, 120, 138, 144, 163, 167, 169, 181, 205, 206, 213, 216, 240, 287, 300, 312, 313, 322, 334, 342, 343, 349, 354, 371, 394, 411, 417, 433, 446, 475, 477, 483, 490, 541, 543, 551, 571, 614, 654, 670, 693], "ζ = 1": [119, 120, 120, 127, 160, 162, 173, 186, 192, 208, 217, 224, 234, 235, 289, 298, 299, 305, 311, 337, 337, 340, 363, 371, 382, 392, 419, 421, 439, 447, 455, 478, 485, 513, 515, 541, 544, 572, 640, 647, 666, 684]}, "(0, ζ, 0)": {"ζ = 0": [0, 0, 0, 131, 145, 154, 166, 168, 195, 200, 203, 208, 216, 221, 274, 278, 313, 320, 330, 331, 333, 334, 344, 373, 385, 386, 406, 417, 437, 456, 470, 481, 481, 491, 538, 556, 560, 570, 596, 650, 676, 694], "ζ = 1/2*": [96, 110, 126, 129, 140, 167, 180, 182, 189, 205, 220, 222, 262, 267, 274, 287, 295, 303, 316, 323, 326, 348, 353, 373, 376, 387, 410, 413, 435, 451, 473, 479, 481, 503, 537, 546, 557, 579, 610, 648, 670, 686], "ζ = 1": [119, 120, 120, 127, 160, 162, 173, 186, 192, 208, 217, 224, 234, 235, 289, 298, 299, 305, 311, 337, 337, 340, 363, 371, 382, 392, 419, 421, 439, 447, 455, 478, 485, 513, 515, 541, 544, 572, 640, 647, 666, 684]}, "(0, 0, ζ)": {"ζ = 0": [0, 0, 0, 131, 144, 154, 164, 169, 195, 200, 203, 209, 216, 221, 277, 278, 313, 320, 324, 331, 333, 333, 348, 349, 383, 385, 402, 407, 433, 456, 472, 481, 481, 488, 543, 553, 556, 570, 596, 659, 690, 694], "ζ = 1/4*": [59, 59, 123, 142, 146, 152, 163, 172, 175, 181, 209, 216, 232, 245, 278, 282, 312, 313, 325, 332, 337, 340, 348, 349, 377, 389, 402, 404, 441, 458, 469, 482, 484, 485, 540, 548, 562, 567, 604, 661, 678, 698], "ζ = 1/2": [96, 102, 127, 136, 146, 148, 152, 175, 186, 200, 236, 241, 246, 255, 261, 276, 287, 302, 319, 327, 338, 357, 371, 372, 375, 377, 398, 400, 444, 458, 472, 477, 487, 489, 537, 543, 562, 565, 627, 642, 674, 700]}}, "density_of_states": {"bin_width_cm-1": 40, "percent_of_modes": [0, 1, 3, 9, 10, 7, 6, 8, 11, 8, 6, 9, 4, 6, 4, 2, 5, 2]}, "mean_frequency_cm-1": 355, "mean_frequency_by_element_cm-1": {"Cu": 212, "Ni": 229, "Fe": 255, "O": 438}, "debye_temperature_of_the_mean_frequency_K": 681, "widest_gap_cm-1": 0, "zero_point_energy_meV_per_atom": 66.0, "vibrational_free_energy_meV_per_atom": {"50 K": 66, "100 K": 65, "200 K": 58, "298 K": 43, "600 K": -39, "1000 K": -203}, "vibrational_entropy_J_per_K_mol_atoms": {"50 K": 0.6, "100 K": 3.4, "200 K": 11.0, "298 K": 17.9, "600 K": 32.9, "1000 K": 45.1}, "isochoric_heat_capacity_J_per_K_mol_atoms": {"50 K": 1.8, "100 K": 6.9, "200 K": 15.1, "298 K": 19.3, "600 K": 23.2, "1000 K": 24.3}, "isochoric_specific_heat_at_298_K_J_per_g_K": 0.569, "mean_on_site_force_constant_N_per_m": {"Cu": 209, "Ni": 210, "Fe": 266, "O": 200}, "rms_displacement_along_one_axis_at_298_K_Å": {"Cu": 0.07, "Ni": 0.066, "Fe": 0.066, "O": 0.073}, "rms_displacement_along_one_axis_at_0_K_Å": {"Cu": 0.039, "Ni": 0.038, "Fe": 0.039, "O": 0.053}, "rms_displacement_by_axis_at_298_K_Å": {"Cu": {"a": 0.07, "b": 0.065, "c": 0.065}, "Ni": {"a": 0.069, "b": 0.067, "c": 0.063}, "Fe": {"a": 0.068, "b": 0.063, "c": 0.067}, "O": {"a": 0.075, "b": 0.072, "c": 0.072}}}, "structure": {"cell": {"a": 10.383, "b": 5.872, "c": 5.84, "beta": 124.52}, "sites": [["Cu", "2a", 0, 0, 0], ["Ni", "2c", 0, 0, 0.5], ["Fe", "4e", 0.25, 0.25, 0], ["Fe", "4i", 0.3843, 0, 0.6388], ["O", "4i", 0.2452, 0, 0.7548], ["O", "4i", 0.2695, 0, 0.2504], ["O", "8j", 0.0119, 0.2356, 0.7718]], "relaxed_in": "r²SCAN+U (U = 2.4 eV on Ni and 2.5 eV on Fe)", "starting_structure": "a calculated one from the Materials Project"}, "ground_state": {"method": "r²SCAN+U", "program": "dft", "energy_above_hull_meV_per_atom": 20, "magnetic_order": "ferrimagnetic"}, "notes_on_the_results": {"notes": ["The optical frequencies at Γ are without the shift of the longitudinal modes, which takes none above the highest.", "The zone's boundary is listed only where a wave doubles the cell. The softest mode there has 56% of its kinetic energy on Fe, 27% on O and 17% on Ni, and moves the atoms mostly along b. Fe moves furthest.", "The spectrum has no gap wider than 6 cm⁻¹.", "The remaining notes are on the crystal's structure and ground state.", "The crystal has moments on Cu, which has no U, and in our tests on such compounds the gap in r²SCAN+U was typically a third of HSE06's."]}, "run_times": {"this_property": ["r²SCAN+U single point, 120 runs (spin-polarised): from 25 s (14 atoms, 384 k-points) to 4.3 min (28 atoms, 192 k-points) on 16 vCPUs, summing to 3.6 h.", "PBEsol+U single point, 4 runs (14 atoms, spin-polarised): from 9 s (48 k-points, light settings) to 13 s (4×4×4 k-mesh) on 4 vCPUs (AMD EPYC), summing to 44 s.", "PBEsol+U single point (14 atoms, 294 k-points, spin-polarised): 17 s on 16 vCPUs (AMD EPYC).", "PBEsol+U search for the lowest filling of the orbitals, 2 runs (14 atoms, 16 k-points, spin-polarised, light settings): 8 to 11 s each on 4 vCPUs (AMD EPYC).", "PBEsol+U relaxation (14 atoms, 4×4×4 k-mesh, spin-polarised, 6 steps): 12 s on 16 vCPUs (AMD EPYC).", "PBEsol+U single point with band energies, 2 runs (14 atoms, 294 k-points, spin-polarised): 15 s (bands at 21 k-points) and 30 s (bands at 135 k-points) on 16 vCPUs (AMD EPYC).", "PBEsol+U DFPT permittivity and Born charges with their ground state (14 atoms, 144 k-points, further k-points of its own for the field's response, spin-polarised): 52 s on 16 vCPUs (AMD EPYC).", "phonopy, phonon spectrum and thermal properties from given force constants (14 atoms): 8 s on 4 vCPUs (AMD EPYC).", "phonopy, phonon density of states from given force constants (14 atoms): 5 s on 4 vCPUs (AMD EPYC).", "phonopy, phonon dispersion from given force constants (14 atoms): 1 s on 4 vCPUs (AMD EPYC).", "Together these used 58 vCPU-hours."]}}